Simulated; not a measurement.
{"formula": "Cs3TlCo2Br8", "space_group": "P-3m1", "property": "relaxed structure and formation energy", "method": {"name": "r²SCAN+U+rVV10 (U = 2.3 eV on Co)", "program": "our DFT code", "known_error": "On oxides and halides with a U in our tests, it missed measured formation enthalpies by 0.03 eV per atom and volumes by 2% on average. Its competing phases and elements may have used any of our builds. Put on one zero, their energies agreed within 0.13 meV per atom in nine of ten, but about one magnetic run in fifty ended in another state."}, "notes": ["A learned potential took the relaxation's first steps, and DFT finished it. No distortion of lower symmetry was looked for, except any that an order of spins or orbitals brings, so the crystal may be unstable against one.", "The values with spin–orbit coupling rest on a further run, with no atom moved and the spins started along c. All the others leave it out. In our tests on six compounds, our DFT code and VASP differed by 0.01 eV per atom on average in the coupling's effect on the formation energy.", "The hull is built from a list of measured and predicted phases of these elements, in the same method. Most of those were relaxed by a learned potential and then loosely by DFT, which in a few left the potential's cell as it was.", "The energies of the metals with a U, and of O₂, F₂ and Cl₂, each have a shift that is fitted to measured formation enthalpies.", "A label such as Cs1 counts that element's sites, in the structure's order.", "The formation energy is relative to bcc Cs, hcp Tl, Co's fitted energy and solid Br₂.", "Our list of phases has no other structure of this formula, so none was compared.", "In our tests on five chlorides and bromides, the gap in r²SCAN with a U was up to 1.5 eV too narrow.", "r²SCAN+U+rVV10 can choose the wrong magnetic order, or give one to a crystal that really has none."], "caution": "Some of these results are doubtful; see the notes after them.", "structure": {"cell": {"a": 7.79, "c": 10.13}, "sites": [["Cs", "1a", 0, 0, 0], ["Cs", "2d", "1/3", "2/3", 0.381], ["Tl", "1b", 0, 0, 0.5], ["Co", "2d", "1/3", "2/3", 0.8078], ["Br", "2d", "1/3", "2/3", 0.0408], ["Br", "6i", 0.1708, 0.8292, 0.7074]], "relaxed_in": "r²SCAN+U+rVV10 (U = 2.3 eV on Co)", "before_relaxation": {"source": "a calculated one from the Alexandria database", "space_group": "P-3m1", "cell": {"a": 8.09, "c": 10.279}, "sites": [["Cs", "1a", 0, 0, 0], ["Cs", "2d", "1/3", "2/3", 0.3627], ["Tl", "1b", 0, 0, 0.5], ["Co", "2d", "1/3", "2/3", 0.7915], ["Br", "2d", "1/3", "2/3", 0.0198], ["Br", "6i", 0.1745, 0.8255, 0.701]]}}, "values": {"formation_energy_eV_per_atom": -1.297, "energy_above_hull_meV_per_atom": 53, "band_gap_eV": 2.95, "gap_is_direct": false, "least_direct_gap_eV": 2.96, "density_g_per_cm3": 4.24, "volume_Å3_per_atom": 38.03, "magnetic_order": "antiferromagnetic", "kind_of_order_is_decided_in_this_method": true, "net_moment_μB_per_formula_unit": 0.0, "formation_energy_with_spin_orbit_eV_per_atom": -1.283, "band_gap_with_spin_orbit_eV": 2.86, "dimensions_of_bonding": 3, "is_polar": false, "nearest_neighbours_Å": {"Co–Br": 2.36, "Tl–Br": 3.12, "Cs–Br": 3.45}, "neighbours": {"Cs1": "12 Br (6 at 3.75 and 6 at 4.52 Å) [distorted CsBr₁₂ icosahedron]", "Cs2": "10 Br (1 at 3.45, 3 at 3.97 and 6 at 4.00 Å)", "Tl": "6 Br at 3.12 Å [TlBr₆ octahedron, angles 80 to 100°]", "Co": "4 Br (1 at 2.36 and 3 at 2.42 Å) [CoBr₄ tetrahedron, angles 104 to 115°]", "Br1": "1 Co at 2.36 Å and 4 Cs (1 at 3.45 and 3 at 4.52 Å)", "Br2": "1 Co at 2.42 Å, 1 Tl at 3.12 Å (Co–Br–Tl 163°) and 4 Cs (1 at 3.75, 1 at 3.97 and 2 at 4.00 Å)"}, "lowest_mixture_of_other_formulas": [{"formula": "Cs2CoBr4", "space_group": "Pnma", "share_of_atoms": 0.5, "formation_energy_eV_per_atom": -1.516, "structure_is_from": "the Materials Project"}, {"formula": "CsCoBr3", "space_group": "P6_3/mmc", "share_of_atoms": 0.357, "formation_energy_eV_per_atom": -1.277, "structure_is_by_analogy": true}, {"formula": "TlBr", "space_group": "Pm-3m", "share_of_atoms": 0.143, "formation_energy_eV_per_atom": -0.954, "structure_is_from": "the Materials Project"}], "energy_above_that_mixture_meV_per_atom": 53}, "notes_on_the_results": {"notes": ["Through its 6 Br, Tl shares corners with 6 Co. Through its 4 Br, Co shares corners with 3 Tl. That count leaves out Cs.", "Occupations of the d shells' natural orbitals, out of 1 for each spin, with U = 2.3 eV on Co: Co, majority 1.00 × 5 and minority 0.99 × 2, 0.12 × 3.", "The electrons with a U may settle in several states, and this is the lowest that a search found in this cell.", "The band gap is indirect, from K to M. At their nearest, the two edges' k-points lie 0.27 Å⁻¹ apart. The least direct gap lies at K."]}, "run_times": {"relaxation_and_ground_state": ["The learned potential PET-OMat, first guess at the structure, which DFT may not use (14 atoms): 11 s on 4 vCPUs (Intel Xeon).", "Our DFT code, r²SCAN+U+rVV10 single point, 9 runs (14 atoms): from 11 s (18 k-points, light settings) to 29 s (18 k-points, spin-polarised, light settings) on 4 vCPUs (Intel Xeon), summing to 3.3 min.", "Our DFT code, r²SCAN+U+rVV10 single point, 7 runs (spin-polarised, light settings): from 9 s (28 atoms, 9 k-points) to 31 s (28 atoms, 24 k-points) on 16 vCPUs (Intel Xeon), summing to 2.2 min.", "Our DFT code, r²SCAN+U+rVV10 search for the lowest filling of the orbitals, 2 runs (14 atoms, 9 k-points, spin-polarised, light settings): 35 s to 3.0 min each on 4 vCPUs (Intel Xeon).", "Our DFT code, r²SCAN+U+rVV10 relaxation, 3 runs (14 atoms, spin-polarised): from 18 s (18 k-points, 7 steps) to 22 s (100 k-points, 2 steps) on 16 vCPUs (Intel Xeon), summing to 60 s.", "Our DFT code, r²SCAN+U+rVV10 single point with band energies, 3 runs (14 atoms, spin-polarised): from 13 s (18 k-points, bands at 9 k-points) to 47 s (100 k-points, bands at 23 k-points) on 16 vCPUs (Intel Xeon), summing to 91 s.", "Our DFT code, r²SCAN+U+rVV10+SOC single point with band energies (14 atoms, 18 k-points, bands at 9 k-points): 44 s on 16 vCPUs (Intel Xeon).", "Together these used 1.9 vCPU-hours."]}}